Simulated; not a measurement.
{"series": "one dangling bond's passivants (at H98, a dangling bond on Ge, backed by three Ge) in a stack of GeO₂ on Ge(001), by the passivant", "what_changes": "the passivant", "about": "These values are gathered from the members' own records, and the series may have further members that aren't given here. A pair of members is compared in the methods that have both. The methods disagree on it if two put it in opposite orders, each by more than any stated margin, and it's otherwise too close to tell if one is within that margin. Signs are counted likewise. A percentage is null where the mean size is within the margin. Agreement between methods doesn't show that they're right.", "quantities": [{"quantity": "the energy that passivation takes up, in eV, with atoms exchanged with their elements and the Fermi level at mid-gap in Ge", "methods_and_checks": ["Plane-wave PAW DFT, with waves that fade out about a cutoff of 510 eV and end at 561, the one k-point (¼, ¼, ¼) and 0.01 eV of Gaussian smearing. The meta-GGA r²SCAN and the screened hybrid HSE06 each relaxed all the atoms, at a fixed lattice. The learned potential PET-MAD proposed the forms. Each defect is in its lowest held charge, and a group such as OH is whole unless a note says otherwise. A layer's band edges are calculated apart, in the same functional on a k-mesh, and lined up by the potential at its inner atoms. They are the bulk material's, and lack a thin layer's confinement, though a monolayer's are those of the lone sheet. A crystal's have r²SCAN's shift from spin–orbit coupling, which nothing else has, and a glass's lie in the tails of its bands. Against 10 measured activation energies of H₂'s reaction with dangling bonds and of the H's loss, with zero-point terms, HSE06 was 0.35 eV off on average (16% of their size). That missed our marks, but beat predicting no change between like cases. The others' mean misses were: HISS 0.36 eV (17%), r²SCAN 0.39 eV (18%). At the Si and Ge of a channel, its barriers counted from H₂ in the gas were on average 0.33 eV too low (21%), and its energies to free an H atom 0.48 eV too high (18%). Some of the measured barriers count from H₂ dissolved in the oxide, which could move that first error by 0.1 eV (6%) either way. Those are all in Si, SiGe, SiC or SiO₂, and no other material's, passivant's or step's energy was checked. r²SCAN's anharmonic X–H stretches were on average 2.6% from 12 measured ones, some of them on free surfaces. That failed our check, as it did no better between like cases than predicting no change. Against 10 measured levels of dangling bonds at Si and SiC under SiO₂, HSE06 was 0.58 eV off on average (28% of the gap). That failed our check, as it did no better between like cases than predicting no change. On Si its +1/0 levels were on average 0.31 eV too low (28%), and its 0/−1 levels 0.13 eV too high (12%). On SiC those of a C adatom over a second-layer C, which may not be the measured centre, were 2.01 eV too high (62%). Against 46 measured levels of main-group defects in bulk crystals, placed in the middle of such stacks' channels, HSE06 gave a value for 43, and was 0.13 eV off on average (7% of the gap). That missed our marks, but beat predicting no change between like cases. Against 24 measured levels of transition metals placed likewise, HSE06 was 0.18 eV off on average (13% of the gap). That passed our check. Against 9 measured levels in insulators, which are less surely assigned, HSE06 gave a value for 7, and was 0.54 eV off on average (8% of the insulator's calculated gap), mostly too low. That missed our marks, but beat predicting no change between like cases. Against 36 measured valence offsets at insulators, HSE06 was 0.73 eV off on average (36% of their size), mostly too low. That missed our marks, but beat predicting no change between like cases. HSE06's isotropic hyperfine couplings were a median of 22% from 9 measured ones. That missed our marks, but beat predicting no change between like cases. For GeO₂ on Ge(001), the HSE06 barrier for holes from Ge into amorphous GeO₂, as a mean over its interfaces, is 0.64 eV (16%) under the median of 3 laboratories' measurements, which span 0.9 eV. "], "members": [{"member": "B in place of the Ge", "note": "At mid-gap HSE06 has the charge −1 when bare, and 0 with the passivant.", "HSE06": 1.06, "HISS": 1.0, "r²SCAN": 1.03}, {"member": "Cl", "note": "At mid-gap HSE06 has the charge −1 when bare, and 0 with the passivant. The stack was built round an H atom at this site, so a larger passivant may have less room than one that was there as the insulator grew.", "HSE06": -1.16, "HISS": -1.48, "r²SCAN": -1.33}, {"member": "F", "note": "At mid-gap HSE06 has the charge −1 when bare, and 0 with the passivant. The stack was built round an H atom at this site, so a larger passivant may have less room than one that was there as the insulator grew.", "HSE06": -3.23, "HISS": -3.63, "r²SCAN": -3.3}, {"member": "H", "note": "At mid-gap HSE06 has the charge −1 when bare, and 0 with the passivant.", "HSE06": -0.49, "HISS": -0.74, "r²SCAN": -0.44}, {"member": "N in place of the Ge", "note": "At mid-gap HSE06 has the charge −1 when bare, and 0 with the passivant.", "HSE06": 0.42, "HISS": 0.48, "r²SCAN": 0.37}, {"member": "NH₂", "note": "At mid-gap HSE06 has the charge −1 when bare, and 0 with the passivant. The stack was built round an H atom at this site, so a larger passivant may have less room than one that was there as the insulator grew.", "HSE06": -0.9, "HISS": -1.27, "r²SCAN": -0.94}, {"member": "OH", "note": "At mid-gap HSE06 has the charge −1 when bare, and 0 with the passivant. The stack was built round an H atom at this site, so a larger passivant may have less room than one that was there as the insulator grew.", "HSE06": -2.77, "HISS": -3.16, "r²SCAN": -2.81}, {"member": "P in place of the Ge", "note": "At mid-gap HSE06 has the charge −1 when bare, and 0 with the passivant.", "HSE06": -0.7, "HISS": -0.83, "r²SCAN": -0.64}], "agreement": {"margin": 0.05, "all methods": {"on_each_member's_sign": {"agree": 8, "disagree": 0}, "on_each_pair's_order": {"agree": 28, "disagree": 0}}, "HISS against HSE06": {"on_each_member's_sign": {"agree": 8, "disagree": 0}, "on_each_pair's_order": {"agree": 28, "disagree": 0}, "mean_difference": -0.233, "mean_absolute_difference_as_percent_of_the_mean_size": 18.5, "mean_absolute_difference_in_changes_between_members_as_percent_of_their_mean_size": 11.7}, "r²SCAN against HSE06": {"on_each_member's_sign": {"agree": 8, "disagree": 0}, "on_each_pair's_order": {"agree": 28, "disagree": 0}, "mean_difference": -0.0363, "mean_absolute_difference_as_percent_of_the_mean_size": 4.8, "mean_absolute_difference_in_changes_between_members_as_percent_of_their_mean_size": 4.7}}}, {"quantity": "the binding energy against the free atoms or radicals, in eV, with the Fermi level at mid-gap in Ge", "methods_and_checks": ["Plane-wave PAW DFT, with waves that fade out about a cutoff of 510 eV and end at 561, the one k-point (¼, ¼, ¼) and 0.01 eV of Gaussian smearing. The meta-GGA r²SCAN and the screened hybrid HSE06 each relaxed all the atoms, at a fixed lattice. The learned potential PET-MAD proposed the forms. Each defect is in its lowest held charge, and a group such as OH is whole unless a note says otherwise. A layer's band edges are calculated apart, in the same functional on a k-mesh, and lined up by the potential at its inner atoms. They are the bulk material's, and lack a thin layer's confinement, though a monolayer's are those of the lone sheet. A crystal's have r²SCAN's shift from spin–orbit coupling, which nothing else has, and a glass's lie in the tails of its bands. Against 10 measured activation energies of H₂'s reaction with dangling bonds and of the H's loss, with zero-point terms, HSE06 was 0.35 eV off on average (16% of their size). That missed our marks, but beat predicting no change between like cases. The others' mean misses were: HISS 0.36 eV (17%), r²SCAN 0.39 eV (18%). At the Si and Ge of a channel, its barriers counted from H₂ in the gas were on average 0.33 eV too low (21%), and its energies to free an H atom 0.48 eV too high (18%). Some of the measured barriers count from H₂ dissolved in the oxide, which could move that first error by 0.1 eV (6%) either way. Those are all in Si, SiGe, SiC or SiO₂, and no other material's, passivant's or step's energy was checked. r²SCAN's anharmonic X–H stretches were on average 2.6% from 12 measured ones, some of them on free surfaces. That failed our check, as it did no better between like cases than predicting no change. Against 10 measured levels of dangling bonds at Si and SiC under SiO₂, HSE06 was 0.58 eV off on average (28% of the gap). That failed our check, as it did no better between like cases than predicting no change. On Si its +1/0 levels were on average 0.31 eV too low (28%), and its 0/−1 levels 0.13 eV too high (12%). On SiC those of a C adatom over a second-layer C, which may not be the measured centre, were 2.01 eV too high (62%). Against 46 measured levels of main-group defects in bulk crystals, placed in the middle of such stacks' channels, HSE06 gave a value for 43, and was 0.13 eV off on average (7% of the gap). That missed our marks, but beat predicting no change between like cases. Against 24 measured levels of transition metals placed likewise, HSE06 was 0.18 eV off on average (13% of the gap). That passed our check. Against 9 measured levels in insulators, which are less surely assigned, HSE06 gave a value for 7, and was 0.54 eV off on average (8% of the insulator's calculated gap), mostly too low. That missed our marks, but beat predicting no change between like cases. Against 36 measured valence offsets at insulators, HSE06 was 0.73 eV off on average (36% of their size), mostly too low. That missed our marks, but beat predicting no change between like cases. HSE06's isotropic hyperfine couplings were a median of 22% from 9 measured ones. That missed our marks, but beat predicting no change between like cases. For GeO₂ on Ge(001), the HSE06 barrier for holes from Ge into amorphous GeO₂, as a mean over its interfaces, is 0.64 eV (16%) under the median of 3 laboratories' measurements, which span 0.9 eV. "], "members": [{"member": "Cl", "note": "At mid-gap HSE06 has the charge −1 when bare, and 0 with the passivant. The stack was built round an H atom at this site, so a larger passivant may have less room than one that was there as the insulator grew.", "HSE06": 2.47, "HISS": 2.68, "r²SCAN": 2.62}, {"member": "F", "note": "At mid-gap HSE06 has the charge −1 when bare, and 0 with the passivant. The stack was built round an H atom at this site, so a larger passivant may have less room than one that was there as the insulator grew.", "HSE06": 4.01, "HISS": 4.28, "r²SCAN": 4.16}, {"member": "H", "note": "At mid-gap HSE06 has the charge −1 when bare, and 0 with the passivant.", "HSE06": 2.76, "HISS": 3.0, "r²SCAN": 2.77}, {"member": "NH₂", "note": "At mid-gap HSE06 has the charge −1 when bare, and 0 with the passivant. The stack was built round an H atom at this site, so a larger passivant may have less room than one that was there as the insulator grew.", "HSE06": 2.38, "HISS": 2.62, "r²SCAN": 2.42}, {"member": "OH", "note": "At mid-gap HSE06 has the charge −1 when bare, and 0 with the passivant. The stack was built round an H atom at this site, so a larger passivant may have less room than one that was there as the insulator grew.", "HSE06": 3.16, "HISS": 3.39, "r²SCAN": 3.26}], "agreement": {"margin": 0.05, "all methods": {"on_each_member's_sign": {"agree": 5, "disagree": 0}, "on_each_pair's_order": {"agree": 10, "disagree": 0}}, "HISS against HSE06": {"on_each_member's_sign": {"agree": 5, "disagree": 0}, "on_each_pair's_order": {"agree": 10, "disagree": 0}, "mean_difference": 0.238, "mean_absolute_difference_as_percent_of_the_mean_size": 8.1, "mean_absolute_difference_in_changes_between_members_as_percent_of_their_mean_size": 3.3}, "r²SCAN against HSE06": {"on_each_member's_sign": {"agree": 5, "disagree": 0}, "on_each_pair's_order": {"agree": 10, "disagree": 0}, "mean_difference": 0.09, "mean_absolute_difference_as_percent_of_the_mean_size": 3.0, "mean_absolute_difference_in_changes_between_members_as_percent_of_their_mean_size": 9.9}}}]}